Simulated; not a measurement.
{"formula": "CuCoF5", "space_group": "C2/c", "property": "electric field gradients and quadrupole couplings", "method": {"name": "r²SCAN+U (U = 3 eV on Cu and 2.3 eV on Co)", "program": "dft", "known_error": "In our tests on 74 crystals, none a known magnet or with a U, 83 quadrupole couplings lay typically 10% from the measured ones, but small ones can be far off, and in four salts with nearly degenerate d orbitals Fe's Mössbauer splittings were mostly 1.6 to 3 times too large."}, "notes": ["The gradients are for atoms at rest. Vzz is the tensor's principal value of largest size. A coupling is the size of eQVzz/h, for the isotope's tabulated quadrupole moment Q (Stone, IAEA, INDC(NDS)-0833, 2021). A site's number counts its element's sites in the structure's order.", "The gradients are those of the magnetic state, whose order, uneven filling of the orbitals or slight distortion can give a site a gradient or an asymmetry that the structure's symmetry forbids. Where it makes a site's atoms differ, the largest is given. An NQR line leaves out the hyperfine field of that order, which would split it.", "The remaining notes are on the crystal's structure and ground state.", "In our tests on five chlorides and bromides, the gap in r²SCAN with a U was up to 1.5 eV too narrow. We have tested no fluoride, whose gap may be several eV too narrow.", "r²SCAN+U can choose the wrong magnetic order, or give one to a crystal that really has none.", "Where Cu is beyond divalent, the gap and the moments can be false: r²SCAN with a U gave both to LaCuO₃, whose films are paramagnetic metals (Wang et al., arXiv:2504.07369, 2025)."], "caution": "The crystal's structure or ground state is in some doubt; see the notes after the results.", "values": {"sites": {"Cu": {"Vzz_1e21_V_per_m2": -18.3, "asymmetry": 0.07, "Vzz_axis": "at 90° to its shortest bond (to F)", "isotope": "63Cu", "quadrupole_coupling_size_MHz": 97.4, "highest_NQR_line_MHz": 48.7}, "Co": {"Vzz_1e21_V_per_m2": 21.0, "asymmetry": 0.12, "isotope": "59Co", "quadrupole_coupling_size_MHz": 213, "highest_NQR_line_MHz": 45.6}, "F1": {"Vzz_1e21_V_per_m2": 13.7, "asymmetry": 0.26}, "F2": {"Vzz_1e21_V_per_m2": 15.0, "asymmetry": 0.05}, "F3": {"Vzz_1e21_V_per_m2": 10.9, "asymmetry": 0.62}}}, "structure": {"cell": {"a": 6.932, "b": 7.353, "c": 7.446, "beta": 113.34}, "sites": [["Cu", "4a", 0, 0, 0], ["Co", "4b", 0, 0.5, 0], ["F", "4e", 0, 0.4455, 0.25], ["F", "8f", 0.0261, 0.2525, 0.9658], ["F", "8f", 0.1962, 0.0324, 0.3829]], "relaxed_in": "r²SCAN+U (U = 3 eV on Cu and 2.3 eV on Co)", "starting_structure": "a guess, made by putting other elements into another crystal's structure, and relaxing or resizing it with learned potentials"}, "ground_state": {"method": "r²SCAN+U", "program": "dft", "energy_above_hull_meV_per_atom": 22, "magnetic_order": "antiferromagnetic"}, "notes_on_the_results": {"notes": ["Among the atoms of Cu, Vzz lies along 2 different directions.", "By Löwdin's projections, Cu's d orbitals hold 9.14 electrons, and dxy + dx²−y² − (dxz + dyz)/2 − dz² is −0.76, with z along the axis of Vzz. These counts move charge from anions to cations, so they compare only between sites with like neighbours, and to about 0.03 electron. A positive imbalance makes Vzz more positive, but uneven p orbitals, which aren't counted, often outweigh it.", "The remaining notes are on the crystal's structure and ground state.", "The electrons with a U may settle in several states, and this is the lowest that a search found in this cell."]}, "run_times": {"this_property": ["r²SCAN+U single point with electric field gradients (14 atoms, 243 k-points, spin-polarised): 57 s on 16 vCPUs (AMD EPYC).", "r²SCAN+U single point (14 atoms, 243 k-points, spin-polarised): 53 s on 16 vCPUs (AMD EPYC).", "Together these used 29 vCPU-minutes."]}}